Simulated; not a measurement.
{"formula": "AlHf4N3", "space_group": "P6_3/mmc", "property": "band gap", "method": {"name": "HSE06, without phonons or spin–orbit coupling, but for the values that name the coupling", "program": "dft", "known_error": "In our tests HSE06 closed several narrow gaps, of up to 0.3 eV, and an optical one of 0.75 eV. A zero can also be false where the real crystal has a lower symmetry."}, "notes": ["The calculation keeps the crystal's symmetry, so it could miss a gap that needs orbitals or charges to order, or atoms to pair."], "values": {"band_gap_eV": 0.0, "band_gap_with_spin_orbit_eV": 0.0}, "structure": {"cell": {"a": 3.187, "c": 24.76}, "sites": [["Al", "2c", "1/3", "2/3", 0.25], ["Hf", "4e", 0, 0, 0.1578], ["Hf", "4f", "1/3", "2/3", 0.0549], ["N", "2a", 0, 0, 0], ["N", "4f", "1/3", "2/3", 0.6048]], "relaxed_in": "r²SCAN", "starting_structure": "a calculated one, made by putting other elements into a structure from the Materials Project or the Crystallography Open Database and relaxing it with the learned potential PET-OMat"}, "ground_state": {"method": "r²SCAN", "program": "dft", "energy_above_hull_meV_per_atom": 21, "band_gap_eV": 0.0, "band_gap_with_spin_orbit_eV": 0.0, "magnetic_order": "none"}, "notes_on_the_results": {"notes": ["When HSE06 is made self-consistent with spin–orbit coupling, any gap is still under 0.05 eV."]}, "run_times": {"this_property": ["HSE06 single point with band energies (16 atoms, 162 k-points, bands at 6 k-points): 3.5 min on 16 vCPUs (AMD EPYC).", "HSE06+SOC single point with band energies (16 atoms, 162 k-points, bands at 2 k-points): 24 min on 16 vCPUs (AMD EPYC).", "Together these used 7.4 vCPU-hours."]}}